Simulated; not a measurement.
{"formula": "La2FeAl3", "space_group": "P6_3/mmc", "property": "orbital make-up of the electronic states", "method": {"name": "r²SCAN, with Löwdin's projections of the states", "program": "our DFT code", "known_error": "In our tests on 61 crystals, our DFT code and VASP agreed within 0.05 eV on a centre and 1 point on a share nine times in ten, but another choice of orbitals often changes a share by 10 to 60% of itself, and typically moves a centre by 0.1 eV, or by 0.3 for an early metal's d and 0.7 for a metal's p."}, "notes": ["Our DFT code projects the states on free atoms' orbitals, made orthogonal by Löwdin's method, and our own script averages over energy, so counts and shares are approximate.", "A shell's centre is the mean energy of the middle 80% of its filled states, over all its element's atoms, and its marks are the means around their 10% and 90% points. Its count includes its share of the bonds, so a formally empty shell has one too.", "Energies are from the Fermi level, and states are counted down to −12 eV, or −17 for La 5d and Al 3p. A shell may have gaps between its marks, so its centre is a mean and needn't be a level. Weight in a distant band can pull a mark far out, and the centre too.", "Densities of states are of both spins, and are converged to about 5%, except beside narrow peaks and in dips. Those at the Fermi level are averaged over about 0.1 eV, so beside a steep edge they take in its tail.", "The rest of the states lies in shells that aren't named, such as most elements' outer s, or in no orbital, as between the atoms. Most metals' empty p shells aren't projected on, so their neighbours' counts and shares take in part of that weight.", "The d shell of La is wide enough to take in part of the neighbours' states, so its weight in the filled states and at the Fermi level can be too high.", "The f shell of La is empty in the free atom, so its count is mixed in from other states, and its weight in the filled states and at the Fermi level depends much on the projection.", "The remaining notes are on the crystal's structure and ground state.", "r²SCAN puts the magnetic metals Cr, Fe and Co too low in energy beside many of their compounds, so one that has been made can seem unstable, most of all where that element is among its competing phases.", "r²SCAN can give a metal moments that are too large, or that the real one lacks, and can choose the wrong order."], "caution": "The crystal's structure or ground state is in some doubt; see the notes after the results.", "values": {"filled_shells": {"La 5d": {"electrons_per_atom": 2.4, "centre_eV": -2.05, "lower_mark_eV": -5.4, "upper_mark_eV": -0.4}, "La 4f": {"electrons_per_atom": 0.2, "centre_eV": -1.3, "lower_mark_eV": -3.7, "upper_mark_eV": -0.2}, "Fe 3d": {"electrons_per_atom": 6.6, "centre_eV": -2.57, "lower_mark_eV": -3.8, "upper_mark_eV": -0.6}, "Al 3p": {"electrons_per_atom": 2.2, "centre_eV": -2.48, "lower_mark_eV": -6.1, "upper_mark_eV": -0.6}}, "states_at_the_fermi_level_per_eV_per_atom": 0.65, "mean_states_per_eV_per_atom_in_ranges_from_the_fermi_level": {"−1.5 to 0 eV": 0.79, "−0.3 to 0 eV": 0.55, "0 to 0.3 eV": 0.65, "0 to 1.5 eV": 0.82}, "shares_at_the_fermi_level_percent": {"La 5d": 40, "Fe 3d": 24, "Al 3p": 21, "La 4f": 5, "the rest": 10}, "states_at_the_fermi_level_per_eV_per_atom_of_its_element": {"La 5d": 0.78, "La 4f": 0.11, "Fe 3d": 0.93, "Al 3p": 0.27}}, "structure": {"cell": {"a": 5.804, "c": 8.891}, "sites": [["La", "4f", "1/3", "2/3", 0.0625], ["Fe", "2a", 0, 0, 0], ["Al", "6h", 0.8402, 0.6804, 0.25]], "relaxed_in": "r²SCAN", "starting_structure": "a calculated one from the Alexandria database"}, "ground_state": {"method": "r²SCAN", "program": "our DFT code", "energy_above_hull_meV_per_atom": 79, "magnetic_order": "antiferromagnetic"}, "notes_on_the_results": {"notes": ["Within 1.5 eV of the Fermi level the density of states, per eV and atom and averaged over about 0.1 eV, is highest (1.03) at +1.20 eV. Within 1.5 eV of the Fermi level it is lowest (0.49) at −0.25 eV.", "The remaining notes are on the crystal's structure and ground state.", "A non-collinear magnetic order, of which none was calculated, is likely to be lower."]}, "run_times": {"this_property": ["Our DFT code, r²SCAN single point with density of states (24 atoms, 96 k-points, 672-point k-mesh for the density of states, spin-polarised): 4.7 min on 16 vCPUs (AMD EPYC)."]}}